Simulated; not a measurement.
{"what": "The least recoil energy that knocks F off a surface, as in sputtering and in the ion step of plasma atomic layer etching", "surface": "bare α-Al₂O₃(0001), then modified (O replaced by 2 F: 1 in the cell, or 0.7 per nm²)", "kick": "It's given to the F atom, along the outward normal.", "series": "Other records change the material, its ending, the modifier, its coverage, the kicked atoms or the angle.", "method": "Born–Oppenheimer molecular dynamics in plane-wave PAW DFT, with r²SCAN in VASP, a cutoff of 400 eV and no dipole correction. It has Γ alone, Gaussian smearing of 0.08 eV, whose free energy it follows, and the PAW files Al, F and O.", "search": "The kicked atoms are given one common velocity, and the rest start still, at 0 K. Velocity Verlet moves them on VASP's forces, with no thermostat and a time step that keeps each move under about 0.1 Å. As bonds stretch, the electrons are solved again from spin-polarised starts, and a lower state is taken. A trial near the threshold then goes back to about where that state became the lower. The energy that it still gains is added to the outward motion of the kicked atoms and their ligands. A trial ends once the leading atom has turned back, or has come clear, with whatever it carries, by 2.5 Å more than the covalent radii's sum and at least 4 Å, or by 0.8 Å less once it's over the whole slab and pulled by under 0.2 eV/Å. One that does neither in 1.6 ps or 700 steps, or that nears the slab's next image, counts as not leaving. One that is clear counts as leaving if it has energy to spare. That is its kinetic energy along the normal, less the binding that remains and the numerical drift of the total energy, of which a hot molecule, or one with atoms that weren't kicked, is charged only its rise's share. The binding comes from the slab and the fragment calculated apart, each neutral and as it stands. Kicks are tried until one that takes it off and one that doesn't lie within 6%. That assumes that a stronger kick never does less, which can fail where the atom runs into others or can take them with it. Where that seemed likely, a weaker kick was tried too.", "limits": "This is one site and one direction, and counts only the first flight. What leaves is taken to be neutral, and the electrons stay in their lowest state that was found. Their total spin is free to change, which a real flight may be too quick for, and would then cost more. There are no vibrations, which would spread the threshold, and no spin–orbit coupling, which would lower it for a heavy open-shell atom. It isn't the ion energy at which sputtering begins, since an ion passes on only part of its energy, and that has to be turned outwards.", "check_against_measurements": "Three thresholds in r²SCAN were checked against electron-beam damage. A threshold's largest part is the energy to free an atom, which was checked by 24 elements' cohesive energies, without zero-point or spin–orbit terms. In r²SCAN those are a mean of 0.36 eV (6%) off, and the differences between elements 0.51 eV (25%), of which 94% have the right sign. The three thresholds meet the marks that were set beforehand, and those differences miss theirs, of 20%. Neither check has a surface of this sort, so it's unchecked.", "slab": "Al₅₆F₂O₈₃, over 137 Å². The slab was cut from the bulk crystal, with 4 Al–O₃–Al layers, of which the lowest is held. Its back is bare and relaxed. The modified layer is the lowest, in r²SCAN+rVV10 in our DFT code, of those that learned potentials proposed after 5,320 trial structures. A plasma leaves a layer that is less ordered, and often thicker. Its lattice is r²SCAN+rVV10's, from our DFT code. Its free atoms were relaxed in r²SCAN in VASP, to a largest force of 0.02 eV/Å.", "threshold_in_r²SCAN": {"eV": 14.7, "between_eV": [14.19, 14.97], "found": "where the spare energy vanishes, by interpolation", "the_F_leaves_just_above_it_as": "F", "ratio_to_the_frozen_removal_energy": 1.86}, "the_kicked_atoms": {"about": "In r²SCAN, before the kick. Bonds are judged by distance, up to 1.25 times the covalent radii's sum, but none is counted between a compound's cations, and only one for an H on a non-metal. Bader's charges scatter by about 0.1 e between like atoms.", "kicked_mass_Da": 19.0, "depth_of_the_F_under_the_highest_atom_Å": 2.33, "bonds_to_the_rest_Å": {"F–Al": [1.85, 1.88, 2.1]}, "Bader_charges_e": {"the_kicked_F": -0.91, "mean_of_the_atoms_that_hold_it": {"Al": 2.5}}, "the_slab's_gap_on_these_k_points_eV": 5.28}, "frozen_removal_energy": {"about": "The energy to take the kicked atoms far away with every atom frozen, theirs and the slab's, as single points on the r²SCAN structure. The slab and the free atoms are each neutral, and each the lowest that a few starting spins led to. The other methods start from r²SCAN's electronic states, and only rVV10 has long-range dispersion. Nothing relaxes, so it's more than a desorption energy.", "eV": {"r²SCAN": 7.89, "r²SCAN+rVV10": 7.99, "PBEsol": 7.95, "RPBE": 7.09, "HSE06": 7.57}, "the_methods": "agree that it costs energy", "spread_eV": 0.9, "spread_%_of_r²SCAN's": 11.4, "moments_in_r²SCAN_μB": {"free F": 1, "the slab that is left": 1.0}}, "trials_in_r²SCAN": [{"kick_eV": 11.35, "outcome": "the F turned back", "after_fs": 137, "steps_calculated": 68, "highest_rise_Å": 3.75, "gained_by_changes_of_spin_state_eV": 0.02, "drift_of_the_total_energy_%_of_the_kick": 1.6}, {"kick_eV": 14.19, "outcome": "F comes clear, but would fall back", "after_fs": 62, "steps_calculated": 51, "highest_rise_Å": 4.24, "kinetic_energy_along_the_normal_eV": 1.68, "binding_that_remains_eV": 2.05, "spare_eV": -0.46, "gained_by_changes_of_spin_state_eV": 0.01, "drift_of_the_total_energy_%_of_the_kick": 0.6}, {"kick_eV": 14.97, "outcome": "F leaves", "after_fs": 56, "steps_calculated": 50, "highest_rise_Å": 4.18, "kinetic_energy_along_the_normal_eV": 2.35, "binding_that_remains_eV": 1.97, "spare_eV": 0.3, "gained_by_changes_of_spin_state_eV": 0.02, "drift_of_the_total_energy_%_of_the_kick": 0.6}], "the_slowest_flight_that_left": {"about": "In r²SCAN, after the kick of 14.97 eV. The rise, the kinetic energy and the pull are along the normal, for the centre of mass of the kicked atoms with any ligands that hung on them, less any that have broken away. Their moment is that within the PAW spheres, which hold only part of it.", "columns": ["fs", "rise_Å", "kinetic_energy_eV", "the_cell's_potential_energy_eV", "pull_back_eV_per_Å", "moment_μB"], "rows": [[4.42, 0.54, 14.09, 0.89, 2.94, 0.0], [9.07, 1.07, 11.84, 3.0, 5.63, 0.0], [13.37, 1.52, 8.96, 5.12, 6.85, 0.0], [19.34, 2.03, 6.06, 5.76, 4.05, 0.0], [26.07, 2.52, 4.59, 5.87, 2.33, 0.0], [34.82, 3.08, 3.51, 6.74, 1.62, 0.0], [43.19, 3.55, 2.86, 7.72, 1.17, 0.0], [52.34, 4.03, 2.45, 8.55, 0.69, 0.26]], "hardest_pull_eV_per_Å": 6.91, "at_a_rise_of_Å": 1.43, "as_F_comes_clear": {"angle_from_the_normal_deg": 28, "kinetic_energy_of_its_sideways_motion_eV": 0.68, "kinetic_energy_of_the_slab_eV": 3.3, "largest_move_of_an_atom_of_the_slab_Å": 1.89}}, "least_energy_of_a_particle_that_could_give_the_kick": {"about": "By the kinematics of one elastic head-on collision, from the r²SCAN threshold. They hold only for one direct hit from behind the atom, as by an electron that has crossed a thin foil, and aren't thresholds for a plasma's ions.", "an_ion_eV": {"He": 25.5, "Ne": 14.7, "Ar": 16.8, "Kr": 24.3, "Xe": 33.2}, "an_electron_keV": 114.0}, "tests_of_the_method": {"The frozen removal energy in r²SCAN on a shifted 2×2 mesh": {"eV": 7.9, "difference_eV": 0.01, "difference_%": 0.1}, "The frozen removal energy in r²SCAN with harder or semicore PAW files at 600 eV": {"eV": 7.85, "difference_eV": -0.04, "difference_%": -0.5}}, "structure": {"about": "In Å, with atoms counted from 0.", "cell": [[12.576, 0.0, 0.0], [-6.288, 10.891, 0.0], [0.0, 0.0, 23.0]], "symbols": ["Al", "Al", "Al", "Al", "Al", "Al", "Al", "O", "O", "O", "O", "O", "O", "O", "O", "O", "O", "O", "O", "O", "O", "O", "O", "O", "O", "O", "O", "O", "Al", "Al", "Al", "Al", "Al", "Al", "Al", "Al", "Al", "Al", "Al", "Al", "Al", "Al", "O", "O", "O", "O", "O", "O", "O", "O", "O", "O", "O", "O", "O", "O", "O", "O", "O", "O", "O", "O", "O", "Al", "Al", "Al", "Al", "Al", "Al", "Al", "Al", "Al", "Al", "Al", "Al", "Al", "Al", "O", "O", "O", "O", "O", "O", "O", "O", "O", "O", "O", "O", "O", "O", "O", "O", "O", "O", "O", "O", "Al", "Al", "Al", "Al", "Al", "Al", "Al", "Al", "Al", "Al", "Al", "Al", "Al", "Al", "O", "O", "O", "O", "O", "O", "O", "O", "O", "O", "O", "O", "O", "O", "O", "O", "O", "O", "Al", "Al", "Al", "Al", "Al", "Al", "Al", "O", "O", "O", "F", "F"], "positions": [[0.001, 0.0, 2.0], [-0.897, 4.668, 2.0], [-1.796, 9.335, 2.0], [3.594, 3.112, 2.0], [2.696, 7.78, 2.0], [8.085, 1.556, 2.0], [7.187, 6.224, 2.0], [-3.37, 9.925, 2.137], [2.019, 3.702, 2.137], [1.121, 8.369, 2.137], [6.511, 2.146, 2.137], [5.612, 6.814, 2.137], [11.002, 0.59, 2.137], [-2.472, 5.258, 2.137], [3.871, 1.453, 2.137], [2.972, 6.121, 2.137], [2.074, 10.788, 2.137], [7.464, 4.565, 2.137], [6.565, 9.233, 2.137], [-0.621, 3.009, 2.137], [-1.519, 7.677, 2.137], [1.299, 1.069, 2.137], [0.401, 5.737, 2.137], [-0.498, 10.404, 2.137], [4.892, 4.181, 2.137], [3.994, 8.848, 2.137], [9.383, 2.625, 2.137], [-4.091, 7.293, 2.137], [0.899, 2.594, 3.002], [0.001, 7.261, 3.002], [5.39, 1.038, 3.002], [4.492, 5.705, 3.002], [3.594, 10.373, 3.002], [8.984, 4.149, 3.002], [-4.49, 8.817, 3.002], [2.698, 0.52, 3.278], [1.798, 5.183, 3.279], [0.897, 9.855, 3.279], [6.287, 3.632, 3.281], [5.392, 8.296, 3.275], [10.779, 2.077, 3.28], [-2.694, 6.741, 3.278], [0.607, 4.046, 4.283], [-0.286, 8.711, 4.282], [5.104, 2.482, 4.274], [4.203, 7.159, 4.275], [9.592, 0.931, 4.285], [8.695, 5.603, 4.281], [-4.773, 10.273, 4.275], [-0.217, 1.621, 4.281], [-1.114, 6.285, 4.284], [4.28, 0.06, 4.28], [3.374, 4.733, 4.282], [2.485, 9.394, 4.287], [7.869, 3.175, 4.283], [6.976, 7.846, 4.276], [2.299, 2.117, 4.281], [1.396, 6.78, 4.277], [6.796, 0.557, 4.284], [5.892, 5.231, 4.279], [4.994, 9.895, 4.288], [10.382, 3.672, 4.283], [-3.085, 8.342, 4.28], [0.009, 0.011, 5.168], [-0.901, 4.667, 5.181], [-1.79, 9.338, 5.18], [3.598, 3.11, 5.176], [2.692, 7.763, 5.147], [8.082, 1.559, 5.181], [7.185, 6.227, 5.173], [0.901, 2.601, 5.588], [-0.01, 7.255, 5.585], [5.388, 1.039, 5.586], [4.487, 5.691, 5.611], [3.592, 10.374, 5.579], [8.974, 4.152, 5.587], [-4.468, 8.818, 5.57], [-0.615, 3.217, 6.484], [-1.516, 7.883, 6.481], [3.878, 1.654, 6.48], [2.976, 6.349, 6.475], [8.38, 0.092, 6.492], [7.46, 4.78, 6.475], [6.593, 9.458, 6.445], [1.108, 0.978, 6.48], [0.217, 5.645, 6.489], [-0.681, 10.308, 6.482], [4.704, 4.058, 6.445], [3.822, 8.728, 6.497], [9.193, 2.529, 6.48], [8.289, 7.207, 6.48], [-3.193, 9.816, 6.477], [2.19, 3.593, 6.478], [6.683, 2.029, 6.484], [5.778, 6.725, 6.454], [11.171, 0.472, 6.486], [-2.305, 5.148, 6.482], [2.697, 0.523, 7.48], [1.822, 5.179, 7.498], [0.892, 9.853, 7.481], [6.26, 3.652, 7.482], [5.454, 8.33, 7.35], [10.772, 2.083, 7.483], [-2.712, 6.741, 7.48], [-0.004, 0.008, 7.757], [-0.898, 4.672, 7.76], [-1.804, 9.33, 7.762], [3.595, 3.134, 7.755], [2.65, 7.764, 7.695], [8.074, 1.567, 7.762], [7.138, 6.209, 7.76], [2.47, 2.009, 8.618], [1.585, 6.678, 8.629], [5.996, 5.134, 8.585], [5.148, 9.734, 8.578], [-2.032, 3.568, 8.624], [-2.935, 8.227, 8.625], [-4.78, 10.46, 8.617], [0.62, 4.253, 8.631], [-0.275, 8.907, 8.621], [5.106, 2.696, 8.631], [9.599, 1.14, 8.626], [8.676, 5.816, 8.623], [3.223, 4.665, 8.595], [2.321, 9.263, 8.62], [7.673, 3.092, 8.623], [6.734, 7.755, 8.595], [-0.404, 1.522, 8.632], [-1.306, 6.194, 8.63], [0.897, 2.595, 8.786], [0.0, 7.25, 8.794], [5.387, 1.038, 8.776], [4.501, 5.556, 9.327], [3.588, 10.372, 8.736], [8.969, 4.161, 8.788], [-4.516, 8.798, 8.778], [-2.196, 10.856, 8.627], [6.965, 0.441, 8.628], [1.291, 8.263, 6.466], [4.468, 5.828, 10.959], [4.19, 7.244, 8.63]], "held_atoms": [0, 1, 2, 3, 4, 5, 6, 7, 8, 9, 10, 11, 12, 13, 14, 15, 16, 17, 18, 19, 20, 21, 22, 23, 24, 25, 26, 27, 28, 29, 30, 31, 32, 33, 34], "kicked_atoms": [140], "direction_of_the_kick": [0, 0, 1], "moves_of_over_0.2_Å_by_the_end_of_the_trial_at_14.97_eV": {"O 113": [-0.18, 0.21, 0.23], "O 123": [0.13, 0.17, 0.22], "Al 132": [0.07, -0.37, 0.83], "Al 133": [0.02, -0.04, 0.2], "F 139": [0.38, -1.82, 0.33], "F 140": [-0.43, 1.21, 4.18]}}, "run_times": ["r²SCAN relaxation in VASP (141 atoms): 382 s on 32 vCPUs (Intel Xeon).", "single point in VASP (r²SCAN), 8 runs (140 to 141 atoms): 83 to 613 s each on 32 vCPUs (AMD EPYC, Intel Xeon).", "single points of a free atom or molecule in VASP, in several spin states (r²SCAN), 2 runs (1 atoms): 45 to 84 s each on 16 vCPUs (AMD EPYC).", "a leg of a r²SCAN trajectory in VASP, 5 runs (141 atoms): 739 to 4,782 s each on 32 vCPUs (AMD EPYC, Intel Xeon).", "single points in VASP (r²SCAN, r²SCAN+rVV10, PBEsol, RPBE), 2 runs (140 to 141 atoms): 294 to 318 s each on 32 vCPUs (AMD EPYC, Intel Xeon).", "single points of a free atom or molecule in VASP, in several spin states (r²SCAN, r²SCAN+rVV10, PBEsol, RPBE) (1 atoms): 59 s on 16 vCPUs (AMD EPYC).", "r²SCAN single point in VASP, with Bader's charges by critic2 (141 atoms): 137 s on 32 vCPUs (Intel Xeon).", "single points in VASP (r²SCAN, HSE06), 2 runs (140 to 141 atoms): 755 to 1,210 s each on 32 vCPUs (AMD EPYC, Intel Xeon).", "single points of a free atom or molecule in VASP, in several spin states (r²SCAN, HSE06) (1 atoms): 47 s on 16 vCPUs (AMD EPYC)."]}